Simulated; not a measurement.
{"material": "Ag(001) on NiGe(011) (MnP structure)", "family": "metal films on silicides and a germanide", "design": {"metal": "Ag(001)", "substrate": "NiGe(011)"}, "interface": "Ag(001) on NiGe(011) (MnP structure)", "metal_structure": "fcc", "model": "A clean film on a clean face, at 0 K. It is strained to a common cell with at least six of its atoms to a layer, and never to a smaller one or a multiple of that, even where the two lattices match, so it usually meets the face at many different sites. The work of adhesion is the work to part them, or twice the metal's surface energy if that is less. The contact angle follows from it by the Young–Dupré equation.", "method": "r²SCAN+rVV10 with PAW at 450 eV, in the DFT code. The learned potential PET-MAD searched for the face's reconstruction and the film's placing, and DFT relaxed the lowest that it found, with the ceramic's lower half held and the film's outer layers rigid. There is no dipole correction. Each material's crystal and surface energy, and an insulator's band edges, were calculated once beforehand, and aren't among this design's timed runs.", "check_against_measurements": {"summary": "No measurement of wetting was found for these crystals, so the values are unchecked. On insulating oxides and halides, the same method's changes were 0.73 J/m² off, against 0.84 for predicting none.", "properties": {}}, "work_of_adhesion_J_per_m2": 1.94, "work_to_part_J_per_m2": 1.94, "work_to_part_before_sides_relax_J_per_m2": 2.21, "work_to_part_by_PET_MAD_J_per_m2": 1.46, "given_back_as_sides_relax_J_per_m2": {"film": 0.2, "ceramic": 0.06}, "contact_angle_degrees": 60, "metal_surface_energy_J_per_m2": 1.29, "ceramic_surface_energy_mean_of_both_faces_J_per_m2": 1.6, "first_layer_above_highest_ceramic_atom_angstrom": 1.64, "first_layer_to_nearest_ceramic_atom": {"Ag–Ge": {"least_angstrom": 2.46, "mean_angstrom": 2.64, "film_atoms": 13, "film_atoms_near_the_least": 11, "near_means_within_angstrom": 0.35}, "Ag–Ni": {"least_angstrom": 2.69, "mean_angstrom": 2.97, "film_atoms": 13, "film_atoms_near_the_least": 8, "near_means_within_angstrom": 0.35}}, "in_the_top_angstrom_of_a_cell_of_the_bare_face": "2 Ge and 2 Ni", "area_angstrom2": 106.9, "film_principal_strains": [0.0571, -0.063], "angle_as_laid_between_film_shortest_in_plane_bond_and_face_shortest_repeat_degrees": 19.9, "k_mesh": [3, 2, 1], "crystals": ["NiGe is indexed in Pnma, with a = 5.301 Å, b = 3.433 Å, c = 5.782 Å, as DFT relaxed it. It started from the Crystallography Open Database's entry 9008935, which PET-MAD relaxed first."], "structure_relaxed_by_PET_MAD": {"cell_angstrom": [[5.301, 6.724, 0.0], [-10.602, 6.724, 0.0], [0.0, 0.0, 26.904]], "elements": ["Ge", "Ge", "Ge", "Ge", "Ge", "Ge", "Ni", "Ni", "Ni", "Ni", "Ni", "Ni", "Ni", "Ni", "Ni", "Ni", "Ni", "Ni", "Ge", "Ge", "Ge", "Ge", "Ge", "Ge", "Ge", "Ge", "Ge", "Ge", "Ge", "Ge", "Ni", "Ni", "Ni", "Ni", "Ni", "Ni", "Ni", "Ni", "Ni", "Ni", "Ni", "Ni", "Ge", "Ge", "Ge", "Ge", "Ge", "Ge", "Ge", "Ge", "Ge", "Ge", "Ge", "Ge", "Ni", "Ni", "Ni", "Ni", "Ni", "Ni", "Ni", "Ni", "Ni", "Ni", "Ni", "Ni", "Ge", "Ge", "Ge", "Ge", "Ge", "Ge", "Ag", "Ag", "Ag", "Ag", "Ag", "Ag", "Ag", "Ag", "Ag", "Ag", "Ag", "Ag", "Ag", "Ag", "Ag", "Ag", "Ag", "Ag", "Ag", "Ag", "Ag", "Ag", "Ag", "Ag", "Ag", "Ag", "Ag", "Ag", "Ag", "Ag", "Ag", "Ag", "Ag", "Ag", "Ag", "Ag", "Ag", "Ag", "Ag", "Ag", "Ag", "Ag", "Ag", "Ag", "Ag", "Ag", "Ag", "Ag", "Ag", "Ag", "Ag", "Ag"], "positions_angstrom": [[-6.244, 6.198, 5.501], [4.358, 6.198, 5.501], [-0.943, 6.198, 5.501], [-1.707, 9.56, 5.5], [-7.008, 9.56, 5.5], [-1.707, 2.836, 5.5], [-5.33, 8.204, 6.398], [-0.029, 1.479, 6.398], [-0.029, 8.204, 6.398], [-2.621, 11.566, 6.398], [2.68, 4.841, 6.398], [-2.621, 4.841, 6.398], [-5.375, 4.187, 6.594], [-5.375, 10.911, 6.594], [-0.074, 4.187, 6.594], [-2.576, 7.549, 6.593], [-7.877, 7.549, 6.593], [2.724, 7.549, 6.593], [-9.602, 6.178, 7.316], [1.0, 6.178, 7.316], [-4.301, 6.178, 7.316], [-3.65, 9.54, 7.316], [1.65, 2.815, 7.316], [-3.65, 2.815, 7.316], [-1.036, 7.744, 8.42], [-6.336, 7.744, 8.42], [-1.036, 1.02, 8.42], [-1.615, 11.106, 8.421], [-6.916, 11.106, 8.421], [-1.615, 4.382, 8.421], [-5.272, 9.715, 9.187], [0.029, 2.991, 9.187], [0.029, 9.715, 9.187], [-7.98, 6.353, 9.187], [2.622, 6.353, 9.187], [-2.679, 6.353, 9.187], [-5.318, 5.822, 9.516], [-5.324, 12.541, 9.51], [-0.022, 5.823, 9.522], [-2.621, 9.177, 9.518], [-7.939, 9.189, 9.514], [-2.624, 2.46, 9.525], [-4.238, 7.764, 10.362], [-9.567, 7.77, 10.333], [1.056, 7.762, 10.364], [-3.699, 11.123, 10.32], [1.57, 4.398, 10.394], [-3.692, 4.414, 10.343], [-0.992, 9.417, 11.366], [-6.352, 9.402, 11.358], [-0.988, 2.726, 11.372], [-6.954, 6.069, 11.33], [3.671, 6.038, 11.351], [-1.587, 6.077, 11.401], [-5.264, 11.366, 12.144], [0.06, 4.687, 12.315], [-5.267, 4.719, 12.189], [-2.655, 8.061, 12.233], [-8.057, 8.037, 12.167], [2.644, 8.053, 12.175], [0.03, 7.424, 12.483], [-5.367, 7.41, 12.404], [-0.027, 0.704, 12.411], [-2.619, 10.765, 12.386], [2.642, 4.02, 12.445], [-2.602, 4.089, 12.408], [-4.346, 9.403, 13.159], [0.905, 2.68, 13.364], [0.983, 9.481, 13.12], [-8.931, 6.005, 13.122], [1.81, 6.093, 13.231], [-3.625, 6.11, 13.174], [2.99, 13.749, 15.188], [1.591, 11.234, 15.199], [0.843, 8.538, 15.396], [5.535, 12.63, 15.231], [0.296, 14.668, 15.195], [-1.308, 12.472, 14.582], [-1.829, 9.722, 14.816], [-2.118, 15.71, 14.63], [-4.006, 13.742, 15.376], [0.593, 17.67, 15.168], [4.239, 10.29, 14.833], [-6.849, 14.33, 14.803], [-2.19, 18.402, 15.188], [4.457, 14.591, 17.39], [3.726, 11.952, 17.271], [2.732, 9.459, 17.23], [2.11, 6.815, 17.261], [1.754, 15.7, 17.266], [0.897, 13.029, 17.318], [-0.236, 10.539, 17.189], [-1.16, 16.691, 17.231], [-1.869, 14.108, 17.163], [-2.874, 11.609, 17.188], [-4.005, 17.663, 17.261], [-5.179, 15.289, 17.214], [-5.726, 12.604, 17.287], [2.652, 13.849, 19.366], [1.836, 11.263, 19.366], [1.021, 8.677, 19.366], [5.506, 12.815, 19.366], [-0.203, 14.884, 19.366], [-1.018, 12.298, 19.366], [-1.834, 9.711, 19.366], [-3.057, 15.918, 19.366], [-3.872, 13.332, 19.366], [0.613, 17.47, 19.366], [4.69, 10.228, 19.366], [-6.727, 14.367, 19.366], [-2.241, 18.505, 19.366], [4.487, 14.625, 21.404], [3.671, 12.039, 21.404], [2.856, 9.453, 21.404], [2.04, 6.866, 21.404], [1.632, 15.66, 21.404], [0.817, 13.074, 21.404], [0.001, 10.487, 21.404], [-1.222, 16.694, 21.404], [-2.037, 14.108, 21.404], [-2.853, 11.522, 21.404], [-4.076, 17.729, 21.404], [-4.892, 15.142, 21.404], [-5.707, 12.556, 21.404]]}, "structure_relaxed_by_DFT": {"cell_angstrom": [[5.301, 6.724, 0.0], [-10.602, 6.724, 0.0], [0.0, 0.0, 26.904]], "elements": ["Ge", "Ge", "Ge", "Ge", "Ge", "Ge", "Ni", "Ni", "Ni", "Ni", "Ni", "Ni", "Ni", "Ni", "Ni", "Ni", "Ni", "Ni", "Ge", "Ge", "Ge", "Ge", "Ge", "Ge", "Ge", "Ge", "Ge", "Ge", "Ge", "Ge", "Ni", "Ni", "Ni", "Ni", "Ni", "Ni", "Ni", "Ni", "Ni", "Ni", "Ni", "Ni", "Ge", "Ge", "Ge", "Ge", "Ge", "Ge", "Ge", "Ge", "Ge", "Ge", "Ge", "Ge", "Ni", "Ni", "Ni", "Ni", "Ni", "Ni", "Ni", "Ni", "Ni", "Ni", "Ni", "Ni", "Ge", "Ge", "Ge", "Ge", "Ge", "Ge", "Ag", "Ag", "Ag", "Ag", "Ag", "Ag", "Ag", "Ag", "Ag", "Ag", "Ag", "Ag", "Ag", "Ag", "Ag", "Ag", "Ag", "Ag", "Ag", "Ag", "Ag", "Ag", "Ag", "Ag", "Ag", "Ag", "Ag", "Ag", "Ag", "Ag", "Ag", "Ag", "Ag", "Ag", "Ag", "Ag", "Ag", "Ag", "Ag", "Ag", "Ag", "Ag", "Ag", "Ag", "Ag", "Ag", "Ag", "Ag", "Ag", "Ag", "Ag", "Ag"], "positions_angstrom": [[-6.244, 6.198, 5.501], [4.358, 6.198, 5.501], [-0.943, 6.198, 5.501], [-1.707, 9.56, 5.5], [-7.008, 9.56, 5.5], [-1.707, 2.836, 5.5], [-5.33, 8.204, 6.398], [-0.029, 1.479, 6.398], [-0.029, 8.204, 6.398], [-2.621, 11.566, 6.398], [2.68, 4.841, 6.398], [-2.621, 4.841, 6.398], [-5.375, 4.187, 6.594], [-5.375, 10.911, 6.594], [-0.074, 4.187, 6.594], [-2.576, 7.549, 6.593], [-7.877, 7.549, 6.593], [2.724, 7.549, 6.593], [-9.602, 6.178, 7.316], [1.0, 6.178, 7.316], [-4.301, 6.178, 7.316], [-3.65, 9.54, 7.316], [1.65, 2.815, 7.316], [-3.65, 2.815, 7.316], [-1.036, 7.744, 8.42], [-6.336, 7.744, 8.42], [-1.036, 1.02, 8.42], [-1.615, 11.106, 8.421], [-6.916, 11.106, 8.421], [-1.615, 4.382, 8.421], [-5.272, 9.715, 9.187], [0.029, 2.991, 9.187], [0.029, 9.715, 9.187], [-7.98, 6.353, 9.187], [2.622, 6.353, 9.187], [-2.679, 6.353, 9.187], [-5.324, 5.814, 9.507], [-5.325, 12.536, 9.5], [-0.02, 5.811, 9.505], [-2.62, 9.172, 9.514], [-7.938, 9.182, 9.504], [-2.624, 2.453, 9.523], [-4.247, 7.765, 10.341], [-9.564, 7.77, 10.33], [1.054, 7.755, 10.357], [-3.706, 11.119, 10.325], [1.572, 4.39, 10.39], [-3.695, 4.411, 10.334], [-0.987, 9.414, 11.364], [-6.348, 9.404, 11.358], [-0.975, 2.718, 11.38], [-6.971, 6.055, 11.334], [3.671, 6.033, 11.352], [-1.59, 6.063, 11.391], [-5.272, 11.367, 12.172], [0.058, 4.678, 12.304], [-5.278, 4.712, 12.183], [-2.656, 8.048, 12.193], [-8.052, 8.035, 12.163], [2.646, 8.049, 12.173], [0.02, 7.418, 12.464], [-5.382, 7.407, 12.369], [-0.028, 0.701, 12.396], [-2.62, 10.758, 12.372], [2.648, 4.019, 12.433], [-2.604, 4.086, 12.386], [-4.338, 9.389, 13.141], [0.913, 2.681, 13.38], [0.977, 9.48, 13.102], [-8.926, 6.01, 13.125], [1.802, 6.091, 13.213], [-3.644, 6.113, 13.147], [3.044, 13.741, 15.098], [1.576, 11.239, 15.164], [0.859, 8.513, 15.356], [5.545, 12.595, 15.205], [0.317, 14.612, 15.139], [-1.3, 12.429, 14.61], [-1.822, 9.713, 14.8], [-2.087, 15.681, 14.605], [-3.944, 13.689, 15.406], [0.577, 17.637, 15.156], [4.185, 10.284, 14.779], [-6.798, 14.3, 14.764], [-2.175, 18.379, 15.134], [4.445, 14.588, 17.321], [3.72, 11.949, 17.207], [2.704, 9.468, 17.183], [2.127, 6.806, 17.188], [1.744, 15.69, 17.198], [0.917, 13.015, 17.261], [-0.236, 10.533, 17.127], [-1.173, 16.682, 17.184], [-1.815, 14.08, 17.121], [-2.861, 11.592, 17.138], [-3.995, 17.649, 17.211], [-5.258, 15.311, 17.089], [-5.734, 12.598, 17.236], [2.651, 13.849, 19.283], [1.836, 11.263, 19.283], [1.02, 8.677, 19.283], [5.506, 12.815, 19.283], [-0.203, 14.884, 19.283], [-1.019, 12.298, 19.283], [-1.834, 9.711, 19.283], [-3.057, 15.918, 19.283], [-3.873, 13.332, 19.283], [0.612, 17.47, 19.283], [4.69, 10.228, 19.283], [-6.727, 14.367, 19.283], [-2.242, 18.505, 19.283], [4.486, 14.625, 21.32], [3.671, 12.039, 21.32], [2.855, 9.453, 21.32], [2.04, 6.866, 21.32], [1.632, 15.66, 21.32], [0.816, 13.074, 21.32], [0.001, 10.487, 21.32], [-1.222, 16.694, 21.32], [-2.038, 14.108, 21.32], [-2.853, 11.522, 21.32], [-4.077, 17.729, 21.32], [-4.892, 15.142, 21.32], [-5.708, 12.556, 21.32]]}, "run_times": ["search of a film's placings with PET-MAD (124 atoms): 87 s on 16 vCPUs (AMD EPYC).", "r²SCAN+rVV10 relaxation of a slab, 5 runs (52 to 124 atoms): 31 to 496 s each on 16 vCPUs (AMD EPYC, Intel Xeon)."]}